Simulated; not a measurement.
{"formula": "CeCuCd", "space_group": "P-62m", "property": "magnetic ordering temperature, exchange couplings and magnons", "method": {"name": "r²SCAN linear response, with a classical Monte Carlo", "program": "The DFT code and UppASD 6.0.2"}, "notes": ["The spins are turned slightly, with all the electrons free to relax, and the energy is mapped on E = −Σ J e·e over pairs of unit vectors, so a positive J favours parallel spins.", "The response is on a k-mesh of 588 points, with 102 empty bands and a smearing of 0.1 eV.", "The Curie–Weiss temperature is much rougher than an ordering temperature, and can have the wrong sign where couplings compete.", "The remaining notes are on the crystal's structure and ground state.", "r²SCAN leaves the 4f electron of trivalent Ce at the Fermi level, which can make an insulator a metal. A partly filled 4f shell has several states in r²SCAN, and a calculation can end in one that is up to 0.1 eV per atom above the lowest.", "r²SCAN can give a metal moments that are too large, or that the real one lacks, and can choose the wrong order."], "caution": "Some of these results are doubtful; see the notes after them.", "structure": {"cell": {"a": 7.598, "c": 4.057}, "sites": [["Ce", "3f", 0.4163, 0, 0], ["Cu", "1a", 0, 0, 0], ["Cu", "2d", "1/3", "2/3", 0.5], ["Cd", "3g", 0.758, 0, 0.5]], "relaxed_in": "r²SCAN", "starting_structure": "a calculated one from the Materials Project"}, "values": {"curie_temperature_K": null}, "ground_state": {"method": "r²SCAN", "program": "dft", "energy_above_hull_meV_per_atom": 23, "magnetic_order": "ferromagnetic", "kind_of_order_is_decided_in_this_method": false}, "notes_on_the_results": {"notes": ["Because of the f moments of Ce, none of the figures below is given as a value.", "In this calculation it is a metal. Its spins are Ce 1.28 μB, with what they induce around them. Spin–orbit coupling is left out, and the functional describes the f moments of Ce badly, so what follows may be far from the truth.", "The chief couplings in meV, each with the first atom's number of such neighbours: Ce–Ce +1.66 (4 at 3.96 Å), −1.18 (2 at 4.06 Å), −0.42 (2 at 5.48 Å), +0.11 (8 at 5.67 Å), +0.18 (4 at 6.82 Å), +0.31 (2 at 7.60 Å), −0.10 (4 at 7.60 Å). They are chosen by strength, number and nearness, and the strongest left out is Ce–Ce −0.32 (2 at 7.68 Å).", "All of one atom's couplings add up to: Ce +6.21 meV. The model fades them out between 7 and 14 Å, and each sum is of the faded ones, though the chief couplings are given whole.", "Cooled in UppASD, the model ends in a spiral or canted state, 0.13 meV per spin below this order. That gain is 3.9% of the cooled state's energy. In that state the Ce–Ce pairs at 3.96 Å that are parallel in this order have a mean cosine of +0.50, and the Ce–Ce pairs at 4.06 Å that are parallel in this order have a mean cosine of −1.00.", "In a classical Monte Carlo (UppASD) the cooled state orders at 9.2 K, against 25 K in mean field. That state isn't the collinear order that was calculated. Couplings from small turns may not hold so far from the calculated order, so they suggest only that turning some spins would lower it. The Curie–Weiss temperature is +24 K.", "The remaining notes are on the crystal's structure and ground state.", "Learned potentials relaxed some other structures of this formula and put them higher, and DFT didn't calculate them, so one may still be lower.", "The magnetic order is undecided, since the lowest states are too close to rank with confidence.", "The magnetic order is in doubt, since the runs that ranked the orders may have filled the orbitals differently."]}, "run_times": {"this_property": ["r²SCAN single point (9 atoms, 112 k-points, spin-polarised, light settings): 81 s on 4 vCPUs (AMD EPYC).", "r²SCAN single point with exchange couplings (9 atoms, 588 k-points, spin-polarised): 18 min on 16 vCPUs (AMD EPYC).", "UppASD, classical Heisenberg Monte Carlo temperature scan with the model's ground state (3 spins and 255 couplings per cell, supercells of some thousands of spins): 30 s on 16 vCPUs (AMD EPYC).", "Together these used 5.1 vCPU-hours."]}}